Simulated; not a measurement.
{"formula": "Tl2ZrW3O12", "space_group": "C2", "property": "refractive index and optical absorption", "method": {"name": "r²SCAN by independent particles, moved to HSE06's gap, without excitons, local fields, phonons or spin–orbit coupling", "program": "dft", "known_error": "In our tests on 54 crystals with direct gaps over 1.2 eV, it missed the refractive index measured below the gap by 3% on average, while Abbe numbers were about a quarter too high, and absorption near the edge was often only half the measured."}, "notes": ["If p, d or f levels of Tl and W form a band edge, spin–orbit coupling mixes them, which can brighten a weak or forbidden transition, though not one that parity forbids, and can shrink the spread between polarisations.", "The onsets share the error of HSE06's gap. In our tests on 35 oxides of early transition metals to which it gave over 4 eV, HSE06's gap was always wider than the measured one, mostly an edge of absorption, by 1.0 eV on average.", "Coordinates of k are in the reciprocal axes of the conventional cell.", "The remaining notes are on the crystal's structure and ground state.", "In a wide-gap oxide of Ti, V, Nb, Ta, Mo or W, the gap in r²SCAN is typically 0 to 15% below the measured edge of absorption, by our tests."], "structure": {"cell": {"a": 12.701, "b": 7.533, "c": 7.375, "beta": 125.04}, "sites": [["Tl", "4c", 0.1443, 0, 0.3878], ["Zr", "2a", 0, 0.6204, 0], ["W", "2b", 0, 0.5829, 0.5], ["W", "4c", 0.249, 0.8331, 0.9837], ["O", "4c", 0.065, 0.633, 0.3322], ["O", "4c", 0.1227, 0.4297, 0.6909], ["O", "4c", 0.1258, 0.795, 0.6928], ["O", "4c", 0.1334, 0.4319, 0.0602], ["O", "4c", 0.1347, 0.8195, 0.0689], ["O", "4c", 0.1883, 0.1148, 0.9394]], "relaxed_in": "r²SCAN", "starting_structure": "a guess, made by putting other elements into another crystal's structure, and relaxing or resizing it with learned potentials"}, "values": {"refractive_index_at_long_wavelengths": 2.12, "electronic_permittivity": 4.49, "refractive_index_at_589_nm": 2.19, "refractive_index_at_589_nm_by_polarisation": {"along b": 2.14, "at 61° from a": 2.18, "at 26° from c": 2.24}, "birefringence_at_long_wavelengths": 0.09, "birefringence_at_589_nm": 0.103, "abbe_number": 23, "onset_of_direct_absorption_at_1_per_μm_eV": 4.54, "onset_above_band_gap_eV": 0.22, "onset_of_direct_absorption_at_10_per_μm_eV": 5.01, "direct_absorption_at_589_nm_per_μm": 0, "efficiency_of_an_ideal_solar_cell_0.5_μm_thick_by_direct_absorption_percent": 0.0}, "ground_state": {"method": "r²SCAN", "program": "dft", "energy_above_hull_meV_per_atom": 3, "magnetic_order": "none"}, "notes_on_the_results": {"notes": ["Every transition is moved up by 1.00 eV, which makes the least direct gap 4.39 eV, as in HSE06. The band gap in HSE06 is 4.33 eV, and without phonons nothing is absorbed between the two.", "The transition across r²SCAN's least direct gap, at the zone-boundary point k = (1, 0, 0), is weak: its Kane energy 2|p|²/m is 0.04 eV, as a mean over polarisations. The first transition at that point whose mean Kane energy is 1 eV or more lies 0.72 eV higher.", "Some polarisation reaches 1 per μm at 4.52 eV, and at 4.62 eV all of them do, a spread of 0.10 eV. The first polarisation lies along b and the last at 54° from a, 90° apart.", "Up to 11 eV, the mean ε₂, smoothed by 0.1 eV, has a peak of 9.3 at 5.9 eV."]}, "run_times": {"this_property": ["HSE06 single point with band energies (18 atoms, 3×3×3 k-mesh, bands at 7 k-points): 25 s on 16 vCPUs (AMD EPYC).", "r²SCAN single point with independent-particle optics (18 atoms, 4×4×4 k-mesh, 156 bands, k·p interpolation between the k-points): 3.6 min on 4 vCPUs (Intel Xeon).", "r²SCAN single point with independent-particle optics (18 atoms, 4×4×4 k-mesh, 1 k-point for the optics, 50 empty bands): 91 s on 4 vCPUs (Intel Xeon).", "Together these used 27 vCPU-minutes."]}}